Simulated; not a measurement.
{"formula": "OsBr3Cl2", "space_group": "P-1", "property": "magnetic ground state among collinear orders", "method": {"name": "r²SCAN+rVV10", "program": "dft", "known_error": "On insulators without a U in our tests, it told rightly whether a magnet has a net moment or is an antiferromagnet in 124 of 135, missed measured ordered moments by 0.4 μB on average, and gave an order to 9 of 22 that really have none. Its competing phases and elements may have used any of our builds. Put on one zero, their energies agreed within 0.13 meV per atom in nine of ten, but about one magnetic run in fifty ended in another state."}, "notes": ["The moments are spins alone, and a site's is that within a sphere whose radius is about 0.4 of its atom's shortest bond. That holds only a third to three quarters of a 4d or 5d ion's spin.", "A label such as Br2 counts that element's sites, in the structure's order.", "The values with spin–orbit coupling rest on a further run, with no atom moved and the spins started along c. All the others leave it out.", "Without a U, the gap in r²SCAN+rVV10 of a compound with moments on an open d shell can be several times too narrow.", "With spin–orbit coupling a gap in r²SCAN+rVV10 is usually too narrow, so it needn't be nearer the real one than the gap without.", "The magnetic orders were compared without spin–orbit coupling, which is strong on Os, and can change which is lowest."], "caution": "Some of these results are doubtful; see the notes after them.", "values": {"magnetic_order": "antiferromagnetic", "kind_of_order_is_decided_in_this_method": true, "net_moment_μB_per_formula_unit": 0.0, "site_moments_μB": {"Os": [1.41, -1.41], "Br2": [0.15, -0.15], "Br3": [0.14, -0.14], "Cl1": [0.15, -0.15], "Cl2": [0.13, -0.13]}, "with_spin_orbit": {"sizes_of_spin_moments_μB": {"Os": 1.33}}, "without_it_on_the_same_k_points": {"sizes_of_spin_moments_μB": {"Os": 1.41}}, "list_of_orders": [{"order": "the ground state's order (spins opposed in none of the Os–Os pairs at 3.86 Å, all at 5.89 Å, all at 6.18 Å and none at 6.19 Å)", "energy_meV_per_magnetic_atom": -52}, {"order": "spins opposed in all of the Os–Os pairs at 3.86 Å, all at 5.89 Å, all at 6.18 Å and all at 6.19 Å", "energy_meV_per_magnetic_atom": -49}, {"order": "spins opposed in all of the Os–Os pairs at 3.86 Å, all at 5.89 Å, none at 6.18 Å and none at 6.19 Å", "energy_meV_per_magnetic_atom": -46}, {"order": "spins opposed in none of the Os–Os pairs at 3.86 Å, all at 5.89 Å, none at 6.18 Å and all at 6.19 Å", "energy_meV_per_magnetic_atom": -39}, {"order": "parallel spins", "energy_meV_per_magnetic_atom": 0}]}, "structure": {"cell": {"a": 6.344, "b": 7.115, "c": 7.998, "alpha": 76.47, "beta": 74.97, "gamma": 70.92}, "sites": [["Os", "2i", 0.1018, 0.1643, 0.2857], ["Br", "2i", 0.1755, 0.0574, 0.5999], ["Br", "2i", 0.3661, 0.3577, 0.2129], ["Br", "2i", 0.3974, 0.8648, 0.2066], ["Cl", "2i", 0.0019, 0.2408, 0.023], ["Cl", "2i", 0.1921, 0.5714, 0.6184]], "relaxed_in": "r²SCAN+rVV10", "starting_structure": "a calculated one from the Alexandria database"}, "ground_state": {"method": "r²SCAN+rVV10", "program": "dft", "energy_above_hull_meV_per_atom": 3}, "notes_on_the_results": {"notes": ["By their coarse meshes of k-points, the list's energies can be several meV off.", "Spins are parallel out to 3.85 Å, and opposed in all of the Os–Os pairs at 5.85 Å and in all at 6.10 Å. The spins form alternating (1 −1 0) layers, 3.9 Å apart.", "This is the lowest state found from 22 collinear starts. The list's distances and energies, per Os, are from rougher runs with fewer k-points, on the structure relaxed from parallel spins. With the two compared states relaxed and with the full k-points, this state lies 55 meV per Os below parallel spins. The list leaves out further states, from −34 up."]}}